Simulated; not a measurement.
{"formula": "NbCo3", "space_group": "P6_3mc", "property": "relaxed structure and ground state", "method": {"name": "BEEF-vdW", "program": "VASP 6.6.1", "in_general": "The crystal is relaxed with density functional theory in VASP, a plane-wave PAW code, using BEEF-vdW, a nonlocal van der Waals functional that was trained on molecules, solids and surfaces, with spin. DFT starts from a learned potential's guess (PET-MAD or PET-OMat) where that lies near the starting structure, and from the starting structure too where the guess goes far. A few collinear magnetic orders are tried wherever a moment survives, and the relaxation keeps the starting symmetry unless such an order lowers it. All this is at 0 K, for perfectly ordered crystals, without zero-point energy, spin–orbit coupling or a Hubbard U. VASP gives the energies, forces and stresses, and our own optimiser moves the atoms and the cell, with the stress corrected for the finite cutoff.", "caveats": ["The real crystal is a Laves phase of the MgNi₂ type, with Co on a quarter of the Nb sites. This is an ordered model of it."]}, "structure": {"cell": {"a": 4.739, "c": 15.594}, "sites": [["Nb", "2a", 0, 0, 0], ["Nb", "2a", 0, 0, 0.1893], ["Nb", "2b", "1/3", "2/3", 0.2668], ["Co", "2b", "1/3", "2/3", 0.446], ["Co", "2b", "1/3", "2/3", 0.7237], ["Co", "2b", "1/3", "2/3", 0.9721], ["Co", "6c", 0.1643, 0.8357, 0.8502], ["Co", "6c", 0.4997, 0.5003, 0.5983]], "relaxed_in": "BEEF-vdW", "starting_structure": "a calculated one from the Materials Project", "before_relaxation": {"space_group": "P6_3mc", "cell": {"a": 4.72, "c": 15.472}, "sites": [["Nb", "2a", 0, 0, 0], ["Nb", "2a", 0, 0, 0.19], ["Nb", "2b", "1/3", "2/3", 0.2693], ["Co", "2b", "1/3", "2/3", 0.4484], ["Co", "2b", "1/3", "2/3", 0.7239], ["Co", "2b", "1/3", "2/3", 0.9725], ["Co", "6c", 0.1648, 0.8352, 0.8505], ["Co", "6c", 0.4997, 0.5003, 0.5988]]}}, "values": {"volume_Å3_per_atom": 12.64, "density_g_per_cm3": 8.86, "formation_energy_eV_per_atom": -0.067, "band_gap_eV": 0.0, "magnetic_order": "ferromagnetic", "net_spin_moment_μB_per_formula_unit": 3.18, "largest_atomic_spin_moment_μB": 1.56}, "notes_on_the_results": {"notes": ["Relaxed NbCo₃: space group P6_3mc, 24 atoms in the primitive cell, 12.64 Å³ per atom, 8.86 g/cm³", "Neighbours: Nb1 has 15 Co at 2.70 to 2.86 Å and 1 Nb at 2.95 Å. Nb2 has 12 Co (6 at 2.76, 3 at 2.79 and 3 at 2.85 Å) and 4 Nb (1 at 2.95 and 3 at 2.99 Å). Nb3 has 13 Co at 2.70 to 2.96 Å and 3 Nb at 2.99 Å. Co1 has 12 Co (3 at 2.74, 3 at 2.77 and 6 at 2.80 Å) and 4 Nb (1 at 2.79 and 3 at 2.86 Å). Co2 has 6 Co (3 at 2.38 and 3 at 2.41 Å) and 6 Nb (3 at 2.79 and 3 at 2.82 Å) [icosahedron]. Co3 has 9 Co (3 at 2.35, 3 at 2.40 and 3 at 2.77 Å) and 3 Nb at 2.77 Å [icosahedron]. Co4 has 8 Co (6 at 2.34 to 2.41 and 2 at 2.80 Å) and 4 Nb (3 at 2.70 and 1 at 2.85 Å) [icosahedron]. Co5 has 7 Co (6 at 2.36 to 2.40 and 1 at 2.74 Å) and 5 Nb (2 at 2.76, 2 at 2.82 and 1 at 2.96 Å) [icosahedron].", "Formation energy: −0.067 eV per atom, from bcc Nb (space group Im-3m) and ferromagnetic hcp Co (space group P6_3/mmc).", "Magnetism: undecided, since the lowest states are too close to rank with confidence. One has opposed spins and no net moment, and the results here are for another, which is ferromagnetic, with a net moment of 3.18 μB per formula unit (μ₀M = 0.733 T). The moments within atomic spheres, whose radii are about 0.4 of each atom's shortest bond and so grow with it, are Nb1 −0.30, Nb2 −0.14, Nb3 −0.36, Co1 1.56, Co2 1.18, Co3 1.36, Co4 1.26, Co5 1.12 μB. The opposed moments on Nb are too small to count in the order's name, and over 0.5 μB they would make it ferrimagnetic.", "This is the lowest state found from 36 collinear starts (three more did not converge). On the structure relaxed from parallel spins, rougher runs with fewer k-points give the states these energies in meV per Co, by the share of pairs that are opposed: parallel, 0; half of Co2–Co5 at 2.38 Å, none of Co3–Co5 at 2.40 Å and half of Co1–Co2 at 4.33 Å, +2.6; all of Co2–Co5 at 2.38 Å, none of Co3–Co5 at 2.40 Å and all of Co1–Co2 at 4.33 Å, +6.2. With each relaxed and with the full k-points, the best other state lies 2.4 meV per Co higher. The list leaves out further states, from +12.3 up.", "Band gap (BEEF-vdW): none, so it is a metal. The density of states at the Fermi level, averaged over about 0.1 eV, is 1.50 per eV per atom. Its spin polarisation is 27%, in favour of the minority spin."]}, "run_times": {"this_calculation": ["The learned potential PET-OMat, first guess at the structure, which DFT may not use (24 atoms): 7 s on 4 vCPUs (Intel Xeon).", "VASP, BEEF-vdW single point, 41 runs: from 6.2 min (24 atoms, 98 k-points, light settings) to 4.9 h (24 atoms, 98 k-points, spin-polarised, light settings) on 32 vCPUs, summing to 38 h.", "The learned potential PET-OMat, finite-difference Hessian to precondition DFT's relaxation, 4 runs: from 8 s (24 atoms) to 16 s (48 atoms) on 4 vCPUs (Intel Xeon), summing to 53 s.", "VASP, BEEF-vdW relaxation, 3 runs (spin-polarised): from 92 min (24 atoms, 98 k-points, 5 steps) to 2.7 h (48 atoms, 49 k-points, 4 steps) on 32 vCPUs, summing to 6.7 h.", "VASP, BEEF-vdW single point, with its SCF unconverged, 4 runs (24 atoms, 98 k-points, spin-polarised, light settings): 1.9 to 3.5 h each on 32 vCPUs (AMD EPYC), summing to 11 h.", "VASP, check of an input that wasn't run, unfinished, 3 runs: 2 s each on 32 vCPUs (AMD EPYC), summing to 6 s.", "VASP, BEEF-vdW single point, unfinished, 2 runs (spin-polarised): 10 h (48 atoms, 48 k-points, light settings) and 10 h (24 atoms, 324 k-points) on 32 vCPUs (AMD EPYC).", "VASP, BEEF-vdW relaxation, with its SCF unconverged, 2 runs (24 atoms, 98 k-points, spin-polarised): 7.0 to 9.5 h each on 32 vCPUs (AMD EPYC).", "VASP, BEEF-vdW single point with band energies (24 atoms, 324 k-points, bands at 63 k-points, spin-polarised): 87 min on 32 vCPUs (AMD EPYC).", "Together these used 3021 vCPU-hours."]}}